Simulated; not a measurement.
{"formula": "Sr3ZnCoO6", "space_group": "C2/c", "property": "magnetic ordering temperature, exchange couplings and magnons", "method": {"name": "r²SCAN+U (U = 2.3 eV on Co) fit to collinear orders' energies, with a classical Monte Carlo", "program": "The DFT code and UppASD 6.0.2", "known_error": "On oxides and fluorides with a U it was mostly too low, and came within a quarter of the measured ordering temperature for 7 of 9 in our first test but only 1 of 11 in a second, where it gave 0.1 to 2 times the measured one, and it was far too high for a ferromagnetic iodide."}, "notes": ["These values belong to the calculated collinear order, which may well not be the real one, and another order would have others.", "The couplings are from the energies of collinear orders, with the relaxed crystal held. 16 runs were made, in cells of up to 44 atoms. The k-meshes have 18 to 36 points.", "The Curie–Weiss temperature is much rougher than an ordering temperature, and can have the wrong sign where couplings compete.", "A coupling's neighbours are the number of such pairs that an atom of its first site has, on average.", "With the same couplings, quantum spins S would have mean-field and Curie–Weiss temperatures (S + 1)/S times as large as these classical ones.", "With a U the couplings and magnons may still be too strong. Classical spins order too low, which can hide that in the temperature.", "The remaining notes are on the crystal's structure and ground state.", "The crystal's structure is within 0.1 Å of space group R-3c.", "In our tests on oxides, the gap in r²SCAN with a U missed measured ones by 0.5 eV on average, and was about as often too wide as too narrow.", "r²SCAN+U can choose the wrong magnetic order, or give one to a crystal that really has none.", "With a U, an order of the d orbitals can distort a crystal far more than it really does."], "caution": "Some of these results are doubtful; see the notes after them.", "values": {"neel_temperature_K": null, "mean_field_temperature_K": null, "curie_weiss_temperature_K": -1.4, "model_keeps_the_order": null, "magnon_bandwidth_meV": null, "mean_spins_with_what_they_induce_μB": {"Co": 1.0}, "chief_couplings": [{"pair": "Co–Co", "distance_Å": 5.42, "neighbours": 2, "spins": "opposed", "J_meV": -0.06}, {"pair": "Co–Co", "distance_Å": 5.77, "neighbours": 2, "spins": "opposed", "J_meV": -0.21}, {"pair": "Co–Co", "distance_Å": 5.79, "neighbours": 4, "spins": "opposed", "J_meV": 0.02}, {"pair": "Co–Co", "distance_Å": 6.55, "neighbours": 2, "spins": "parallel", "J_meV": 0.04}, {"pair": "Co–Co", "distance_Å": 6.55, "neighbours": 2, "spins": "parallel", "J_meV": -0.02}, {"pair": "Co–Co", "distance_Å": 6.63, "neighbours": 2, "spins": "parallel", "J_meV": 0.03}]}, "structure": {"cell": {"a": 9.019, "b": 9.495, "c": 6.632, "beta": 93.65}, "sites": [["Sr", "4e", 0, 0.1143, 0.25], ["Sr", "8f", 0.1827, 0.4318, 0.3858], ["Zn", "4e", 0, 0.7476, 0.25], ["Co", "4c", 0.25, 0.25, 0], ["O", "8f", 0.0702, 0.3442, 0.0441], ["O", "8f", 0.1321, 0.0929, 0.9143], ["O", "8f", 0.2231, 0.3151, 0.7237]], "relaxed_in": "r²SCAN+U (U = 2.3 eV on Co)", "starting_structure": "a measured one from the Crystallography Open Database"}, "ground_state": {"method": "r²SCAN+U", "program": "dft", "energy_above_hull_meV_per_atom": 0, "magnetic_order": "antiferromagnetic", "kind_of_order_is_decided_in_this_method": false}, "notes_on_the_results": {"notes": ["They are fitted to E = −Σ J e·e over pairs of unit vectors, so a positive J favours parallel spins. There are 7 couplings, out to 9.0 Å, which take in those of longer bonds. Of the couplings, 1 is too small to tell from none, and taken as none. The fit misses the energies by 0.01 meV per spin, where those energies span 0.61 meV per spin.", "All of one atom's couplings add up to: Co +0.58 meV. In such a sum each counts as positive where it favours this order. In the model, parallel spins lie 0.48 meV per spin above this order, with the structure held.", "Cooled in UppASD, the model ends in another collinear order, 0.03 meV per spin below this order. That gain is 7.9% of the cooled state's energy. In that state the Co–Co pairs at 5.79 Å that are opposed in this order have a mean cosine of +1.00, and the Co–Co pairs at 6.55 Å that are parallel in this order have a mean cosine of −1.00. The gain is under twice what the fit misses its own energies by, so it doesn't show which state is really lower.", "In a classical Monte Carlo (UppASD) the cooled state orders at 1.4 K, against 2.5 K in mean field. Since that state isn't the collinear order that was calculated, neither of its temperatures is given as a value.", "The remaining notes are on the crystal's structure and ground state.", "The crystal's relaxation began in space group R-3c with 22 atoms in the primitive cell, and didn't keep that symmetry.", "One compound that might be among its lowest competing phases, Sr₅Co₄O₁₂ (from the Materials Project, space group P-3c1, with 126 atoms in its primitive cell), went uncalculated, so the energy above the hull may be too low.", "The magnetic order is undecided, since the lowest states are too close to rank with confidence."]}, "run_times": {"this_property": ["r²SCAN+U single point, 15 runs (spin-polarised): from 32 s (22 atoms, 36 k-points) to 84 s (44 atoms, 20 k-points) on 16 vCPUs (AMD EPYC), summing to 14 min.", "r²SCAN+U single point (22 atoms, 36 k-points, spin-polarised): 62 s on 4 vCPUs (AMD EPYC).", "UppASD, classical Heisenberg Monte Carlo temperature scan with the model's ground state (2 spins and 14 couplings per cell, supercells of some thousands of spins): 42 s on 16 vCPUs (AMD EPYC).", "Together these used 4.0 vCPU-hours."]}}